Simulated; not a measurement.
{"formula": "LaAg3", "space_group": "P6_3/mmc", "property": "plasma frequency and Fermi velocity", "method": {"name": "r²SCAN", "program": "The DFT code and BoltzTraP2 26.3.1", "known_error": "In our tests on 28 metals, its plasma frequencies missed the measured ones by 13% in the median and were mostly too high, most of all in the magnets Fe and FeSn, at 1.7 and 2.6 times the measured."}, "notes": ["BoltzTraP2 interpolated the bands from 112 irreducible k-points. The sums over the Fermi surface are at 300 K, without spin–orbit coupling. The plasma frequency is Drude's, unscreened. All electrons are taken to have one mean free path λ, which isn't calculated. Correlations that make electrons heavier are left out."], "caution": "The crystal's structure or ground state is in some doubt; see the notes after the results.", "structure": {"cell": {"a": 6.678, "c": 4.815}, "sites": [["La", "2c", "1/3", "2/3", 0.25], ["Ag", "6h", 0.8562, 0.7124, 0.25]], "relaxed_in": "r²SCAN", "starting_structure": "a guess, made by putting other elements into a known structure and scaling its cell"}, "values": {"plasma_frequency_eV": 3.87, "rms_fermi_velocity_1e5_m_per_s": 4.87, "resistivity_times_mean_free_path_1e-16_ohm_m2": 17.4, "lowest_plasma_frequency_eV": 3.8, "highest_plasma_frequency_eV": 4.02, "resistivity_times_mean_free_path_along_best_axis_1e-16_ohm_m2": 16.9, "resistivity_times_mean_free_path_along_worst_axis_1e-16_ohm_m2": 17.7}, "ground_state": {"method": "r²SCAN", "program": "dft", "energy_above_hull_meV_per_atom": 76, "magnetic_order": "none"}, "notes_on_the_results": {"notes": ["The plasma frequency is 3.80 eV in the ab plane and 4.02 along c, with a root mean square of 3.87. On their own k-mesh, these sums have 0.56 states per eV and atom at the Fermi level.", "The resistivity times λ is 17.7 × 10⁻¹⁶ Ω m² in the ab plane and 16.9 along c, with a harmonic mean of 17.4.", "The remaining notes are on the crystal's structure and ground state.", "Another structure of this formula, one from OQMD in space group Cmcm, lies 70 meV per atom below the crystal."]}, "run_times": {"this_property": ["r²SCAN single point with band energies, 2 runs (8 atoms, 288 k-points): 12 s (bands at 48 k-points) and 17 s (bands at 112 k-points) on 4 vCPUs (Intel Xeon).", "r²SCAN single point with band energies (8 atoms, 288 k-points, bands at 320 k-points): 11 s on 16 vCPUs (AMD EPYC).", "BoltzTraP2, band interpolation and Boltzmann transport, 2 runs (8 atoms, 4 bands): 4 s (48 irreducible k-points) and 4 s (112 irreducible k-points) on 4 vCPUs (AMD EPYC).", "Together these used 5.4 vCPU-minutes."]}}